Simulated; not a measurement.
{"formula": "K4GeSe4", "space_group": "P-43n", "property": "point defect", "of": {"defect": "Se vacancy", "site": ["Se", "24i", 0.0984, 0.3472, 0.614]}, "method": {"name": "DD-RSH-CAM supercell at one k-point, with the atoms held where r²SCAN+rVV10 left them after a search in PBEsol, and corrected for its size", "program": "VASP 6.6.1, with our DFT code for the band gap and the permittivities, and pydefect 0.10.1 for the correction", "known_error": "Seven anion vacancies' levels were 0.2 eV from measured ones on average."}, "notes": ["The remaining notes are on the crystal's structure and ground state.", "The gap in r²SCAN+rVV10 is typically 20 to 30% too narrow, by our tests."], "caution": "Some of these results are doubtful; see the notes after them.", "structure": {"cell": {"a": 13.19}, "sites": [["K", "8e", 0.1498, 0.1498, 0.1498], ["K", "24i", 0.089, 0.3507, 0.8677], ["Ge", "2a", 0, 0, 0], ["Ge", "6c", 0.25, 0.5, 0], ["Se", "8e", 0.3969, 0.3969, 0.3969], ["Se", "24i", 0.0984, 0.3472, 0.614]], "relaxed_in": "r²SCAN+rVV10", "starting_structure": "a calculated one from the Materials Project"}, "values": {"host_band_gap_eV": 4.43, "stable_charges": [2, 1, 0], "further_charges_may_be_stable": true, "transition_levels": [{"charges": "+2/+1", "above_valence_band_eV": 1.5, "below_conduction_band_eV": 2.93}, {"charges": "+1/0", "above_valence_band_eV": 2.01, "below_conduction_band_eV": 2.42}]}, "ground_state": {"method": "r²SCAN+rVV10", "program": "our DFT code", "energy_above_hull_meV_per_atom": 0, "magnetic_order": "none"}, "notes_on_the_results": {"notes": ["Charges from +2 to 0 were calculated, in a supercell of 72 atoms whose images lie 13.2 Å apart. There, at one mean-value k-point, away from Γ, VASP relaxed six defect structures with PBEsol, and then, with r²SCAN+rVV10, the best at each charge that the defect held. A relaxation stops, often at its first step in the second functional, once it is predicted to gain under 4 meV more in the first or 8 meV in the second, and that gain is counted. One that runs out of steps may have up to 50 meV left. The size correction (after Kumagai and Oba) uses a static permittivity of 6.6. Of two sites it is on the one that is lowest at a charge of +2, by 0.03 eV in PBEsol. Its other charges were started only there, and on another site its levels may differ.", "VASP then ran DD-RSH-CAM on three of the defect's structures and on the perfect cell, with the atoms held. Those are the states that were stable in r²SCAN or might become so, and the hybrid hasn't tested any other charge. The valence-band top is the perfect cell's highest level, moved by r²SCAN's step from its k-point to the true top, and the gap of 4.4 eV is DD-RSH-CAM's by our DFT code. DD-RSH-CAM's share of exact exchange falls from 100% at short range to 27% at long range, which is the inverse of the crystal's electronic permittivity, and is half way between at 0.4 Å.", "As the Fermi level rises through the gap, the defect's charge goes from +2 to +1, then 0. (+2/+1) lies 1.50 eV above the valence-band top and 2.93 eV below the conduction-band bottom. (+1/0) lies 2.01 eV above the valence-band top and 2.42 eV below the conduction-band bottom. No negative state was found to be stable in the gap.", "Counting from the valence-band top, the study from r²SCAN+rVV10's energies, in HSE06's gap of 3.2 eV, has (+2/+1) at 0.53 eV; (+1/0) at 1.12 eV. That puts (+2/+1) 2.70 eV and (+1/0) 2.11 eV below HSE06's conduction-band bottom.", "At a charge of +2, its nearest Ge (at first 2.36 Å away) moves about 0.5 Å outwards. At a charge of +1, with one unpaired electron and 93% of the atoms' spin on one Ge and three Se, its nearest Ge (at first 2.36 Å away) moves about 0.1 Å inwards. At a charge of 0, its nearest Ge (at first 2.36 Å away) moves about 0.4 Å inwards.", "No run was made at a negative charge, since the search stops where PBEsol shows no level of the defect's own for more electrons, so such a state isn't ruled out.", "In the study in r²SCAN, the last hole at a charge of +2 is bound hardly more deeply, if at all, than one that traps itself in the perfect crystal, which gains 0.50 eV with its self-interaction avoided. So it may belong or pass to the host, and that charge may not be stable."]}, "run_times": {"this_property": ["Our DFT code, r²SCAN DFPT permittivity and Born charges with their ground state (72 atoms, 2×2×2 k-mesh, further k-points of its own for the field's response): 1.9 min on 16 vCPUs (AMD EPYC).", "Our DFT code, RPA@r²SCAN dielectric matrix at one q-point with its ground state (72 atoms, 1 k-point, 9,573 empty bands, 100 eV screening cutoff): 36 min on 32 vCPUs (Intel Xeon).", "Our DFT code, DD-RSH-CAM single point (72 atoms, 4 k-points): 26 min on 32 vCPUs (Intel Xeon).", "Our DFT code, DD-RSH-CAM's screened stand-in single point with band energies (72 atoms, 4 k-points, bands at 1 k-point): 8.8 min on 32 vCPUs (AMD EPYC).", "Our DFT code, r²SCAN single point (72 atoms, 4 k-points): 59 s on 4 vCPUs (Intel Xeon).", "Our DFT code, r²SCAN single point (72 atoms, 3×3×3 k-mesh): 55 s on 16 vCPUs (Intel Xeon).", "Our DFT code, r²SCAN single point with band energies, 4 runs (72 atoms): from 40 s (4 k-points, bands at 7 k-points) to 63 s (4 k-points, bands at 6 k-points) on 16 vCPUs (Intel Xeon), summing to 3.5 min.", "Our DFT code, HSE06 single point with band energies (72 atoms, 4 k-points, bands at 1 k-point): 46 min on 32 vCPUs (Intel Xeon).", "Our DFT code, r²SCAN DFPT Γ-point phonons, permittivity and Born charges with their ground state (72 atoms, 2×2×2 k-mesh, 4×4×4 k-mesh for the field's response in a reduced basis): 2.3 h on 32 vCPUs (Intel Xeon).", "pydefect, finite-size charge corrections, 9 runs: 2 to 4 s each on 4 vCPUs, summing to 22 s.", "Its runs, timed or not, include those on the perfect crystal, and the semilocal search for the defect's structures."]}}